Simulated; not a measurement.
{"series": "a molecule that takes the H off one passivated site (at H126, a dangling bond on Si, backed by three Si) in a stack of Al₂O₃ on Si(001), by the molecule", "what_changes": "the molecule", "about": "These values are gathered from the members' own records, and the series may have further members that aren't given here. A pair of members is compared in the methods that have both. The methods disagree on it if two put it in opposite orders, each by more than any stated margin, and it's otherwise too close to tell if one is within that margin. Signs are counted likewise. A percentage is null where the mean size is within the margin. Agreement between methods doesn't show that they're right.", "quantities": [{"quantity": "the barrier from the start, in eV", "methods_and_checks": [{"for": ["HF"], "about": "Plane-wave PAW DFT, with waves that fade out about a cutoff of 510 eV and end at 561, the one k-point (¼, ¼, ¼) and 0.01 eV of Gaussian smearing. A learned potential proposed each route, and r²SCAN and HSE06 each relaxed its ends and its elastic band, unless a member's note says otherwise. The other hybrids are single points on HSE06's path, and the other functionals on r²SCAN's. Each member has its own lowest route, so the partner atoms can differ, as well as what the series changes. A route has a start and an end. Each is this route's own local minimum, with the reactants or the products side by side, and their lowest form can lie well under it. A site alone was relaxed once from the clean stack's structure, with no search for lower forms. Against 10 measured activation energies of H₂'s reaction with dangling bonds and of the H's loss, with zero-point terms, HSE06 was 0.35 eV off on average (16% of their size). That missed our marks, but beat predicting no change between like cases. The others' mean misses were: HISS 0.36 eV (17%), r²SCAN 0.39 eV (18%). At the Si and Ge of a channel, its barriers counted from H₂ in the gas were on average 0.33 eV too low (21%), and its energies to free an H atom 0.48 eV too high (18%). Some of the measured barriers count from H₂ dissolved in the oxide, which could move that first error by 0.1 eV (6%) either way. Those are all in Si, SiGe, SiC or SiO₂, and no other material's, passivant's or step's energy was checked. On Al₂O₃ on Si(001): The disorder of so small a cell leaves a built-in field of about 0.7 V/nm in the film, in HSE06, which shifts its levels with depth."}, {"for": ["H₂", "H₂O"], "about": "Plane-wave PAW DFT, with waves that fade out about a cutoff of 510 eV and end at 561, the one k-point (¼, ¼, ¼) and 0.01 eV of Gaussian smearing. A learned potential proposed each route, and r²SCAN and HSE06 each relaxed its ends and its elastic band, unless a member's note says otherwise. The other hybrids are single points on HSE06's path, and the other functionals on r²SCAN's. Each member has its own lowest route, so the partner atoms can differ, as well as what the series changes. A route has a start and an end. Each is this route's own local minimum, with the reactants or the products side by side, and their lowest form can lie well under it. Against 10 measured activation energies of H₂'s reaction with dangling bonds and of the H's loss, with zero-point terms, HSE06 was 0.35 eV off on average (16% of their size). That missed our marks, but beat predicting no change between like cases. The others' mean misses were: HISS 0.36 eV (17%), r²SCAN 0.39 eV (18%). At the Si and Ge of a channel, its barriers counted from H₂ in the gas were on average 0.33 eV too low (21%), and its energies to free an H atom 0.48 eV too high (18%). Some of the measured barriers count from H₂ dissolved in the oxide, which could move that first error by 0.1 eV (6%) either way. Those are all in Si, SiGe, SiC or SiO₂, and no other material's, passivant's or step's energy was checked. On Al₂O₃ on Si(001): The disorder of so small a cell leaves a built-in field of about 0.7 V/nm in the film, in HSE06, which shifts its levels with depth."}], "members": [{"member": "HF", "HSE06": 1.38, "HISS": 1.52, "r²SCAN": 1.3, "r²SCAN+rVV10": 1.29, "RPBE": 1.03}, {"member": "H₂", "HSE06": 2.59, "HISS": 2.79, "r²SCAN": 2.57, "r²SCAN+rVV10": 2.57, "RPBE": 2.42}, {"member": "H₂O", "note": "In r²SCAN another route's start, with the reactants placed otherwise, lies 0.15 eV under this one's, so the barrier from there is that much higher. The two paths differ in whether O195–Al226 and Al136–O195 change, so some of the functionals' spread may come from that.", "HSE06": 1.86, "HISS": 2.07, "r²SCAN": 1.75, "r²SCAN+rVV10": 1.73, "RPBE": 1.49}], "agreement": {"margin": 0.05, "all methods": {"on_each_member's_sign": {"agree": 3, "disagree": 0}, "on_each_pair's_order": {"agree": 3, "disagree": 0}}, "HISS against HSE06": {"on_each_member's_sign": {"agree": 3, "disagree": 0}, "on_each_pair's_order": {"agree": 3, "disagree": 0}, "mean_difference": 0.183, "mean_absolute_difference_as_percent_of_the_mean_size": 9.4, "mean_absolute_difference_in_changes_between_members_as_percent_of_their_mean_size": 5.8}, "r²SCAN against HSE06": {"on_each_member's_sign": {"agree": 3, "disagree": 0}, "on_each_pair's_order": {"agree": 3, "disagree": 0}, "mean_difference": -0.07, "mean_absolute_difference_as_percent_of_the_mean_size": 3.6, "mean_absolute_difference_in_changes_between_members_as_percent_of_their_mean_size": 7.4}, "r²SCAN+rVV10 against HSE06": {"on_each_member's_sign": {"agree": 3, "disagree": 0}, "on_each_pair's_order": {"agree": 3, "disagree": 0}, "mean_difference": -0.08, "mean_absolute_difference_as_percent_of_the_mean_size": 4.1, "mean_absolute_difference_in_changes_between_members_as_percent_of_their_mean_size": 9.1}, "RPBE against HSE06": {"on_each_member's_sign": {"agree": 3, "disagree": 0}, "on_each_pair's_order": {"agree": 3, "disagree": 0}, "mean_difference": -0.297, "mean_absolute_difference_as_percent_of_the_mean_size": 15.3, "mean_absolute_difference_in_changes_between_members_as_percent_of_their_mean_size": 16.5}}}, {"quantity": "the reverse barrier, in eV", "methods_and_checks": [{"for": ["HF"], "about": "Plane-wave PAW DFT, with waves that fade out about a cutoff of 510 eV and end at 561, the one k-point (¼, ¼, ¼) and 0.01 eV of Gaussian smearing. A learned potential proposed each route, and r²SCAN and HSE06 each relaxed its ends and its elastic band, unless a member's note says otherwise. The other hybrids are single points on HSE06's path, and the other functionals on r²SCAN's. Each member has its own lowest route, so the partner atoms can differ, as well as what the series changes. A route has a start and an end. Each is this route's own local minimum, with the reactants or the products side by side, and their lowest form can lie well under it. A site alone was relaxed once from the clean stack's structure, with no search for lower forms. Against 10 measured activation energies of H₂'s reaction with dangling bonds and of the H's loss, with zero-point terms, HSE06 was 0.35 eV off on average (16% of their size). That missed our marks, but beat predicting no change between like cases. The others' mean misses were: HISS 0.36 eV (17%), r²SCAN 0.39 eV (18%). At the Si and Ge of a channel, its barriers counted from H₂ in the gas were on average 0.33 eV too low (21%), and its energies to free an H atom 0.48 eV too high (18%). Some of the measured barriers count from H₂ dissolved in the oxide, which could move that first error by 0.1 eV (6%) either way. Those are all in Si, SiGe, SiC or SiO₂, and no other material's, passivant's or step's energy was checked. On Al₂O₃ on Si(001): The disorder of so small a cell leaves a built-in field of about 0.7 V/nm in the film, in HSE06, which shifts its levels with depth."}, {"for": ["H₂", "H₂O"], "about": "Plane-wave PAW DFT, with waves that fade out about a cutoff of 510 eV and end at 561, the one k-point (¼, ¼, ¼) and 0.01 eV of Gaussian smearing. A learned potential proposed each route, and r²SCAN and HSE06 each relaxed its ends and its elastic band, unless a member's note says otherwise. The other hybrids are single points on HSE06's path, and the other functionals on r²SCAN's. Each member has its own lowest route, so the partner atoms can differ, as well as what the series changes. A route has a start and an end. Each is this route's own local minimum, with the reactants or the products side by side, and their lowest form can lie well under it. Against 10 measured activation energies of H₂'s reaction with dangling bonds and of the H's loss, with zero-point terms, HSE06 was 0.35 eV off on average (16% of their size). That missed our marks, but beat predicting no change between like cases. The others' mean misses were: HISS 0.36 eV (17%), r²SCAN 0.39 eV (18%). At the Si and Ge of a channel, its barriers counted from H₂ in the gas were on average 0.33 eV too low (21%), and its energies to free an H atom 0.48 eV too high (18%). Some of the measured barriers count from H₂ dissolved in the oxide, which could move that first error by 0.1 eV (6%) either way. Those are all in Si, SiGe, SiC or SiO₂, and no other material's, passivant's or step's energy was checked. On Al₂O₃ on Si(001): The disorder of so small a cell leaves a built-in field of about 0.7 V/nm in the film, in HSE06, which shifts its levels with depth."}], "members": [{"member": "HF", "HSE06": 1.9, "HISS": 2.08, "r²SCAN": 1.83, "r²SCAN+rVV10": 1.81, "RPBE": 1.66}, {"member": "H₂", "HSE06": 2.51, "HISS": 2.7, "r²SCAN": 2.47, "r²SCAN+rVV10": 2.46, "RPBE": 2.34}, {"member": "H₂O", "note": "In r²SCAN another route's start, with the reactants placed otherwise, lies 0.15 eV under this one's, so the barrier from there is that much higher. The two paths differ in whether O195–Al226 and Al136–O195 change, so some of the functionals' spread may come from that.", "HSE06": 2.14, "HISS": 2.33, "r²SCAN": 2.15, "r²SCAN+rVV10": 2.14, "RPBE": 2.0}], "agreement": {"margin": 0.05, "all methods": {"on_each_member's_sign": {"agree": 3, "disagree": 0}, "on_each_pair's_order": {"agree": 3, "disagree": 0}}, "HISS against HSE06": {"on_each_member's_sign": {"agree": 3, "disagree": 0}, "on_each_pair's_order": {"agree": 3, "disagree": 0}, "mean_difference": 0.187, "mean_absolute_difference_as_percent_of_the_mean_size": 8.5, "mean_absolute_difference_in_changes_between_members_as_percent_of_their_mean_size": 1.6}, "r²SCAN against HSE06": {"on_each_member's_sign": {"agree": 3, "disagree": 0}, "on_each_pair's_order": {"agree": 3, "disagree": 0}, "mean_difference": -0.0333, "mean_absolute_difference_as_percent_of_the_mean_size": 1.8, "mean_absolute_difference_in_changes_between_members_as_percent_of_their_mean_size": 13.1}, "r²SCAN+rVV10 against HSE06": {"on_each_member's_sign": {"agree": 3, "disagree": 0}, "on_each_pair's_order": {"agree": 3, "disagree": 0}, "mean_difference": -0.0467, "mean_absolute_difference_as_percent_of_the_mean_size": 2.1, "mean_absolute_difference_in_changes_between_members_as_percent_of_their_mean_size": 14.8}, "RPBE against HSE06": {"on_each_member's_sign": {"agree": 3, "disagree": 0}, "on_each_pair's_order": {"agree": 3, "disagree": 0}, "mean_difference": -0.183, "mean_absolute_difference_as_percent_of_the_mean_size": 8.4, "mean_absolute_difference_in_changes_between_members_as_percent_of_their_mean_size": 16.4}}}, {"quantity": "the reaction energy, in eV", "methods_and_checks": [{"for": ["HF"], "about": "Plane-wave PAW DFT, with waves that fade out about a cutoff of 510 eV and end at 561, the one k-point (¼, ¼, ¼) and 0.01 eV of Gaussian smearing. A learned potential proposed each route, and r²SCAN and HSE06 each relaxed its ends and its elastic band, unless a member's note says otherwise. The other hybrids are single points on HSE06's path, and the other functionals on r²SCAN's. Each member has its own lowest route, so the partner atoms can differ, as well as what the series changes. A route has a start and an end. Each is this route's own local minimum, with the reactants or the products side by side, and their lowest form can lie well under it. A site alone was relaxed once from the clean stack's structure, with no search for lower forms. Against 10 measured activation energies of H₂'s reaction with dangling bonds and of the H's loss, with zero-point terms, HSE06 was 0.35 eV off on average (16% of their size). That missed our marks, but beat predicting no change between like cases. The others' mean misses were: HISS 0.36 eV (17%), r²SCAN 0.39 eV (18%). At the Si and Ge of a channel, its barriers counted from H₂ in the gas were on average 0.33 eV too low (21%), and its energies to free an H atom 0.48 eV too high (18%). Some of the measured barriers count from H₂ dissolved in the oxide, which could move that first error by 0.1 eV (6%) either way. Those are all in Si, SiGe, SiC or SiO₂, and no other material's, passivant's or step's energy was checked. On Al₂O₃ on Si(001): The disorder of so small a cell leaves a built-in field of about 0.7 V/nm in the film, in HSE06, which shifts its levels with depth."}, {"for": ["H₂", "H₂O"], "about": "Plane-wave PAW DFT, with waves that fade out about a cutoff of 510 eV and end at 561, the one k-point (¼, ¼, ¼) and 0.01 eV of Gaussian smearing. A learned potential proposed each route, and r²SCAN and HSE06 each relaxed its ends and its elastic band, unless a member's note says otherwise. The other hybrids are single points on HSE06's path, and the other functionals on r²SCAN's. Each member has its own lowest route, so the partner atoms can differ, as well as what the series changes. A route has a start and an end. Each is this route's own local minimum, with the reactants or the products side by side, and their lowest form can lie well under it. Against 10 measured activation energies of H₂'s reaction with dangling bonds and of the H's loss, with zero-point terms, HSE06 was 0.35 eV off on average (16% of their size). That missed our marks, but beat predicting no change between like cases. The others' mean misses were: HISS 0.36 eV (17%), r²SCAN 0.39 eV (18%). At the Si and Ge of a channel, its barriers counted from H₂ in the gas were on average 0.33 eV too low (21%), and its energies to free an H atom 0.48 eV too high (18%). Some of the measured barriers count from H₂ dissolved in the oxide, which could move that first error by 0.1 eV (6%) either way. Those are all in Si, SiGe, SiC or SiO₂, and no other material's, passivant's or step's energy was checked. On Al₂O₃ on Si(001): The disorder of so small a cell leaves a built-in field of about 0.7 V/nm in the film, in HSE06, which shifts its levels with depth."}], "members": [{"member": "HF", "HSE06": -0.52, "HISS": -0.56, "r²SCAN": -0.54, "r²SCAN+rVV10": -0.52, "RPBE": -0.63}, {"member": "H₂", "HSE06": 0.08, "HISS": 0.09, "r²SCAN": 0.1, "r²SCAN+rVV10": 0.11, "RPBE": 0.08}, {"member": "H₂O", "note": "In r²SCAN another route's start, with the reactants placed otherwise, lies 0.15 eV under this one's, so the barrier from there is that much higher. The two paths differ in whether O195–Al226 and Al136–O195 change, so some of the functionals' spread may come from that.", "HSE06": -0.28, "HISS": -0.26, "r²SCAN": -0.4, "r²SCAN+rVV10": -0.41, "RPBE": -0.51}], "agreement": {"margin": 0.05, "all methods": {"on_each_member's_sign": {"agree": 3, "disagree": 0}, "on_each_pair's_order": {"agree": 3, "disagree": 0}}, "HISS against HSE06": {"on_each_member's_sign": {"agree": 3, "disagree": 0}, "on_each_pair's_order": {"agree": 3, "disagree": 0}, "mean_difference": -0.00333, "mean_absolute_difference_as_percent_of_the_mean_size": 8.0, "mean_absolute_difference_in_changes_between_members_as_percent_of_their_mean_size": 10.0}, "r²SCAN against HSE06": {"on_each_member's_sign": {"agree": 3, "disagree": 0}, "on_each_pair's_order": {"agree": 3, "disagree": 0}, "mean_difference": -0.04, "mean_absolute_difference_as_percent_of_the_mean_size": 18.2, "mean_absolute_difference_in_changes_between_members_as_percent_of_their_mean_size": 23.3}, "r²SCAN+rVV10 against HSE06": {"on_each_member's_sign": {"agree": 3, "disagree": 0}, "on_each_pair's_order": {"agree": 3, "disagree": 0}, "mean_difference": -0.0333, "mean_absolute_difference_as_percent_of_the_mean_size": 18.2, "mean_absolute_difference_in_changes_between_members_as_percent_of_their_mean_size": 26.7}, "RPBE against HSE06": {"on_each_member's_sign": {"agree": 3, "disagree": 0}, "on_each_pair's_order": {"agree": 3, "disagree": 0}, "mean_difference": -0.113, "mean_absolute_difference_as_percent_of_the_mean_size": 38.6, "mean_absolute_difference_in_changes_between_members_as_percent_of_their_mean_size": 38.3}}}, {"quantity": "the top's height over the separated reactants, with the site neutral, any molecule in the gas and any carrier at the band edge of Si, in eV", "methods_and_checks": [{"for": ["HF"], "about": "Plane-wave PAW DFT, with waves that fade out about a cutoff of 510 eV and end at 561, the one k-point (¼, ¼, ¼) and 0.01 eV of Gaussian smearing. A learned potential proposed each route, and r²SCAN and HSE06 each relaxed its ends and its elastic band, unless a member's note says otherwise. The other hybrids are single points on HSE06's path, and the other functionals on r²SCAN's. Each member has its own lowest route, so the partner atoms can differ, as well as what the series changes. A route has a start and an end. Each is this route's own local minimum, with the reactants or the products side by side, and their lowest form can lie well under it. A site alone was relaxed once from the clean stack's structure, with no search for lower forms. Against 10 measured activation energies of H₂'s reaction with dangling bonds and of the H's loss, with zero-point terms, HSE06 was 0.35 eV off on average (16% of their size). That missed our marks, but beat predicting no change between like cases. The others' mean misses were: HISS 0.36 eV (17%), r²SCAN 0.39 eV (18%). At the Si and Ge of a channel, its barriers counted from H₂ in the gas were on average 0.33 eV too low (21%), and its energies to free an H atom 0.48 eV too high (18%). Some of the measured barriers count from H₂ dissolved in the oxide, which could move that first error by 0.1 eV (6%) either way. Those are all in Si, SiGe, SiC or SiO₂, and no other material's, passivant's or step's energy was checked. On Al₂O₃ on Si(001): The disorder of so small a cell leaves a built-in field of about 0.7 V/nm in the film, in HSE06, which shifts its levels with depth."}, {"for": ["H₂", "H₂O"], "about": "Plane-wave PAW DFT, with waves that fade out about a cutoff of 510 eV and end at 561, the one k-point (¼, ¼, ¼) and 0.01 eV of Gaussian smearing. A learned potential proposed each route, and r²SCAN and HSE06 each relaxed its ends and its elastic band, unless a member's note says otherwise. The other hybrids are single points on HSE06's path, and the other functionals on r²SCAN's. Each member has its own lowest route, so the partner atoms can differ, as well as what the series changes. A route has a start and an end. Each is this route's own local minimum, with the reactants or the products side by side, and their lowest form can lie well under it. Against 10 measured activation energies of H₂'s reaction with dangling bonds and of the H's loss, with zero-point terms, HSE06 was 0.35 eV off on average (16% of their size). That missed our marks, but beat predicting no change between like cases. The others' mean misses were: HISS 0.36 eV (17%), r²SCAN 0.39 eV (18%). At the Si and Ge of a channel, its barriers counted from H₂ in the gas were on average 0.33 eV too low (21%), and its energies to free an H atom 0.48 eV too high (18%). Some of the measured barriers count from H₂ dissolved in the oxide, which could move that first error by 0.1 eV (6%) either way. Those are all in Si, SiGe, SiC or SiO₂, and no other material's, passivant's or step's energy was checked. On Al₂O₃ on Si(001): The disorder of so small a cell leaves a built-in field of about 0.7 V/nm in the film, in HSE06, which shifts its levels with depth."}], "members": [{"member": "HF", "HSE06": 1.38, "HISS": 1.48, "r²SCAN": 1.09, "r²SCAN+rVV10": 0.93, "RPBE": 1.43}, {"member": "H₂", "HSE06": 2.75, "HISS": 2.91, "r²SCAN": 2.65, "r²SCAN+rVV10": 2.54, "RPBE": 2.83}, {"member": "H₂O", "note": "In r²SCAN another route's start, with the reactants placed otherwise, lies 0.15 eV under this one's, so the barrier from there is that much higher. The two paths differ in whether O195–Al226 and Al136–O195 change, so some of the functionals' spread may come from that.", "HSE06": 1.7, "HISS": 1.83, "r²SCAN": 1.38, "r²SCAN+rVV10": 1.16, "RPBE": 1.9}], "agreement": {"margin": 0.05, "all methods": {"on_each_member's_sign": {"agree": 3, "disagree": 0}, "on_each_pair's_order": {"agree": 3, "disagree": 0}}, "HISS against HSE06": {"on_each_member's_sign": {"agree": 3, "disagree": 0}, "on_each_pair's_order": {"agree": 3, "disagree": 0}, "mean_difference": 0.13, "mean_absolute_difference_as_percent_of_the_mean_size": 6.7, "mean_absolute_difference_in_changes_between_members_as_percent_of_their_mean_size": 4.4}, "r²SCAN against HSE06": {"on_each_member's_sign": {"agree": 3, "disagree": 0}, "on_each_pair's_order": {"agree": 3, "disagree": 0}, "mean_difference": -0.237, "mean_absolute_difference_as_percent_of_the_mean_size": 12.2, "mean_absolute_difference_in_changes_between_members_as_percent_of_their_mean_size": 16.1}, "r²SCAN+rVV10 against HSE06": {"on_each_member's_sign": {"agree": 3, "disagree": 0}, "on_each_pair's_order": {"agree": 3, "disagree": 0}, "mean_difference": -0.4, "mean_absolute_difference_as_percent_of_the_mean_size": 20.6, "mean_absolute_difference_in_changes_between_members_as_percent_of_their_mean_size": 24.1}, "RPBE against HSE06": {"on_each_member's_sign": {"agree": 3, "disagree": 0}, "on_each_pair's_order": {"agree": 3, "disagree": 0}, "mean_difference": 0.11, "mean_absolute_difference_as_percent_of_the_mean_size": 5.7, "mean_absolute_difference_in_changes_between_members_as_percent_of_their_mean_size": 10.9}}}]}